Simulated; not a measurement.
{"formula": "Sn3S2Cl2", "space_group": "C2/m", "property": "orbital make-up of the electronic states", "method": {"name": "r²SCAN+rVV10, with Löwdin's projections of the states", "program": "our DFT code", "known_error": "In our tests on 61 crystals, our DFT code and VASP agreed within 0.05 eV on a centre and 1 point on a share nine times in ten, but another choice of orbitals often changes a share by 10 to 60% of itself, and typically moves a centre by 0.1 eV, or by 0.3 for an early metal's d and 0.7 for a metal's p."}, "notes": ["Our DFT code projects the states on free atoms' orbitals, made orthogonal by Löwdin's method, and our own script averages over energy, so counts and shares are approximate.", "A shell's centre is the mean energy of the middle 80% of its filled states, over all its element's atoms, and its marks are the means around their 10% and 90% points. Its count includes its share of the bonds, so a formally empty shell has one too.", "Energies are from the valence-band top, and states are counted down to −17 eV. A shell may have gaps between its marks, so its centre is a mean and needn't be a level. Weight in a distant band can pull a mark far out, and the centre too.", "The shares of the highest filled and the lowest empty state are means over any states that are degenerate with them. Those within 0.3 eV can differ, since a flatter band nearby can outweigh that state.", "The rest of the states lies in shells that aren't named, such as most elements' outer s, or in no orbital, as between the atoms.", "These states are calculated without spin–orbit coupling, which would split Sn 5p."], "caution": "The crystal's structure or ground state is in some doubt; see the notes after the results.", "structure": {"cell": {"a": 15.612, "b": 4.011, "c": 6.166, "beta": 103.43}, "sites": [["Sn", "2a", 0, 0, 0], ["Sn", "4i", 0.2459, 0, 0.7684], ["S", "4i", 0.1607, 0, 0.3441], ["Cl", "4i", 0.4216, 0, 0.2132]], "relaxed_in": "r²SCAN+rVV10", "starting_structure": "a calculated one from the Alexandria database"}, "values": {"filled_shells": {"Sn 5s": {"electrons_per_atom": 1.8, "centre_eV": -5.73, "lower_mark_eV": -9.2, "upper_mark_eV": -1.0}, "Sn 5p": {"electrons_per_atom": 1.6, "centre_eV": null, "lower_mark_eV": null, "upper_mark_eV": -1.5}, "S 3p": {"electrons_per_atom": 4.6, "centre_eV": -3.27, "lower_mark_eV": -6.7, "upper_mark_eV": -1.1}, "Cl 3p": {"electrons_per_atom": 5.4, "centre_eV": -3.66, "lower_mark_eV": -5.5, "upper_mark_eV": -2.1}}, "shares_within_0.3_eV_of_the_valence_band_top_percent": {"S 3p": 45, "Sn 5s": 36, "Cl 3p": 8, "Sn 5p": 8, "the rest": 3}, "shares_within_0.3_eV_of_the_conduction_band_bottom_percent": {"Sn 5p": 61, "Sn 5s": 17, "S 3p": 10, "Cl 3p": 3, "the rest": 9}, "shares_of_the_highest_filled_state_percent": {"S 3p": 49, "Sn 5s": 37, "Cl 3p": 7, "Sn 5p": 3, "the rest": 4}, "shares_of_the_lowest_empty_state_percent": {"Sn 5p": 63, "Sn 5s": 17, "S 3p": 8, "Cl 3p": 2, "the rest": 10}}, "ground_state": {"method": "r²SCAN+rVV10", "program": "our DFT code", "energy_above_hull_meV_per_atom": 55, "magnetic_order": "none"}, "notes_on_the_results": {"notes": ["Part of Sn 5p lies far down, among the s bands, which pull its lower mark down to −13.9 eV, and can pull its centre too, which comes out at −4.89 eV, so neither is given as a value.", "The remaining notes are on the crystal's structure and ground state.", "At its size, the gap in r²SCAN+rVV10 is typically 20 to 40% too narrow, by our tests, and can be under half the real one."]}, "run_times": {"this_property": ["Our DFT code, r²SCAN+rVV10 single point with density of states (7 atoms, 245 k-points, 1,960-point k-mesh for the density of states): 36 s on 16 vCPUs (Intel Xeon)."]}}